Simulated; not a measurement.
{"formula": "HfZr5Ru4", "space_group": "P4/mmm", "property": "Bader charges", "method": {"name": "r²SCAN, with Bader's analysis of the density", "program": "our DFT code", "known_error": "In our tests on over 100 crystals, our DFT code's and VASP's mean charges of an element differed by 0.01 e in the median, and by about 0.3 e at most, in perchlorates, where our DFT code's match a calculation with all the electrons."}, "notes": ["Sites are numbered by element in the order of the structure's list, and are given only where an element's atoms differ by 0.05 e or more.", "A Bader charge is not an oxidation state: in a salt it's usually smaller, and in an alloy it also counts how the atoms share the space.", "Our own script averages the atoms' charges, and gives any maximum of the density on a bond between two like atoms of a non-metal or metalloid to those atoms.", "Electrons between the atoms, as in an electride, count as an atom's unless the density has a maximum there.", "The values leave out spin–orbit coupling."], "structure": {"cell": {"a": 3.263, "c": 17.227}, "sites": [["Hf", "1a", 0, 0, 0], ["Zr", "1d", 0.5, 0.5, 0.5], ["Zr", "2h", 0.5, 0.5, 0.1216], ["Zr", "2h", 0.5, 0.5, 0.3103], ["Ru", "2g", 0, 0, 0.2169], ["Ru", "2g", 0, 0, 0.4055]], "relaxed_in": "r²SCAN", "starting_structure": "a calculated one from the Alexandria database"}, "values": {"mean_charges_e": {"Hf": -0.28, "Zr": 1.33, "Ru": -1.59}, "charges_of_unlike_sites_e": {"Zr1": 1.56, "Zr2": 1.0, "Zr3": 1.55, "Ru1": -1.63, "Ru2": -1.56}, "mean_basin_volumes_Å3": {"Hf": 23.7, "Zr": 14.4, "Ru": 22.0}}, "ground_state": {"method": "r²SCAN", "program": "our DFT code", "energy_above_hull_meV_per_atom": 46, "magnetic_order": "none"}, "run_times": {"this_property": ["Our DFT code, r²SCAN single point with Bader charges (10 atoms, 484 k-points): 22 s on 4 vCPUs (AMD EPYC)."]}}